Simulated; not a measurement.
{"formula": "TlMnF4·H2O", "space_group": "C2/c", "property": "band gap and magnetic moments under pressure", "method": {"name": "r²SCAN+U (U = 1.7 eV on Mn), from cells of slightly less and more volume with the shape and atoms relaxed, at 0 K", "program": "dft", "known_error": "In our tests of r²SCAN on nine mostly stiff crystals without moments, the gap's dE/d ln V was on average 1.0 eV from the measured one and its dE/dP 7 meV per GPa, though a soft crystal's error per GPa can be many times that, and those tests say nothing of a magnet's slopes."}, "notes": ["The slopes leave out spin–orbit coupling, which can change them.", "The remaining notes are on the crystal's structure and ground state.", "In our tests on five chlorides and bromides, the gap in r²SCAN with a U was up to 1.5 eV too narrow. We have tested no fluoride, whose gap may be several eV too narrow.", "r²SCAN+U can choose the wrong magnetic order, or give one to a crystal that really has none."], "caution": "Some of these results are doubtful; see the notes after them.", "structure": {"cell": {"a": 13.626, "b": 6.6, "c": 10.361, "beta": 102.4}, "sites": [["Tl", "8f", 0.0812, 0.2366, 0.4347], ["Mn", "4c", 0.25, 0.25, 0], ["Mn", "4e", 0, 0.744, 0.25], ["O", "8f", 0.2343, 0.3153, 0.2003], ["H", "8f", 0.1794, 0.4103, 0.2006], ["H", "8f", 0.2059, 0.1205, 0.7468], ["F", "8f", 0.0713, 0.4543, 0.6824], ["F", "8f", 0.0746, 0.0586, 0.6873], ["F", "8f", 0.1052, 0.2453, 0.9384], ["F", "8f", 0.2499, 0.4789, 0.4671]], "relaxed_in": "r²SCAN+U (U = 1.7 eV on Mn)", "starting_structure": "a calculated one from the Materials Project"}, "values": {"gap_slope_with_pressure_meV_per_GPa": -92.0, "gap_slope_with_log_volume_eV": 2.37, "least_direct_gap_slope_with_log_volume_eV": null, "log_moment_slope_with_log_volume": 0.08, "hydrostatic_bulk_modulus_GPa": 25.7}, "ground_state": {"method": "r²SCAN+U", "program": "dft", "energy_above_hull_meV_per_atom": 0, "band_gap_eV": 1.91, "band_gap_with_spin_orbit_eV": 1.9, "magnetic_order": "ferrimagnetic"}, "notes_on_the_results": {"notes": ["With 2% less and more volume (steps of 0.02 in ln V), and the shape and atoms relaxed, in the same magnetic order, the pressure changes by +0.55 and −0.48 GPa, which is a bulk modulus of 25.7 GPa. Each 1% of volume changes a by 0.25%, b by 0.29% and c by 0.55%, and the angles too.", "The r²SCAN+U gap changes by −46 meV when squeezed and by +48 meV when stretched, so dE/d ln V is 2.37 eV and dE/dP is −92.0 meV per GPa.", "The least direct gap changes by −48 meV when squeezed and by +36 meV when stretched. Those make no single slope. The squeezed side alone gives a dE/d ln V of 2.41 eV and the stretched side 1.81, and neither counts as a result.", "The integral of the spin density's size, which is 0.46 μB per atom, changes by −0.17% when squeezed and by +0.16% when stretched, so d ln m/d ln V is 0.08.", "The remaining notes are on the crystal's structure and ground state.", "Its opposed Mn moments are equal, as in an antiferromagnet, and it counts as ferrimagnetic only because no symmetry relates their sites."]}, "run_times": {"this_property": ["r²SCAN+U relaxation in a fixed cell, 7 runs (36 atoms, 100 k-points, spin-polarised): from 50 s (6 steps) to 3.4 min (7 steps) on 16 vCPUs, summing to 11 min.", "r²SCAN+U single point with band energies, 3 runs (36 atoms, 100 k-points, spin-polarised): from 23 s (bands at 36 k-points) to 98 s (bands at 37 k-points) on 16 vCPUs, summing to 2.9 min.", "Together these used 3.8 vCPU-hours."]}}